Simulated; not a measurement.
{"formula": "Cs2Zn(N3)4", "space_group": "Pca2_1", "property": "spin–orbit splittings at the band edges", "method": {"name": "r²SCAN with spin–orbit coupling", "program": "dft", "known_error": "In our tests on 11 semiconductors with no atom heavier than tellurium, r²SCAN's split-off energies were typically 5% under the measured ones (in Carrier and Wei, arXiv:cond-mat/0403409), while its gaps are usually too narrow, and its spin splittings have had only one test against measurement (Sakano et al., arXiv:1205.3005)."}, "notes": ["The bands, and so the gap, were made self-consistent with spin–orbit coupling, with no atom moved.", "Coordinates of k are in the reciprocal axes of the conventional cell.", "The remaining notes are on the crystal's structure and ground state.", "r²SCAN makes azides too stable beside N₂. So an azide can seem stable though the real one would release energy by giving off N₂.", "The gap in r²SCAN is typically 20 to 30% too narrow, by our tests."], "structure": {"cell": {"a": 21.666, "b": 6.842, "c": 7.443}, "sites": [["Cs", "4a", 0.0154, 0.1769, 0], ["Cs", "4a", 0.1953, 0.181, 0.2552], ["Zn", "4a", 0.1309, 0.571, 0.7665], ["N", "4a", 0.0561, 0.2309, 0.413], ["N", "4a", 0.0572, 0.3384, 0.5331], ["N", "4a", 0.056, 0.4481, 0.6571], ["N", "4a", 0.0945, 0.8062, 0.2008], ["N", "4a", 0.1089, 0.6724, 0.1157], ["N", "4a", 0.1073, 0.8576, 0.7381], ["N", "4a", 0.1239, 0.5321, 0.0308], ["N", "4a", 0.1354, 0.0009, 0.775], ["N", "4a", 0.1599, 0.1468, 0.8109], ["N", "4a", 0.2059, 0.5347, 0.6188], ["N", "4a", 0.2286, 0.6801, 0.5581], ["N", "4a", 0.2482, 0.8165, -0.0028]], "relaxed_in": "r²SCAN", "starting_structure": "a measured one from the Crystallography Open Database"}, "values": {"r²SCAN_gap_without_the_coupling_eV": 4.35, "r²SCAN_gap_with_the_coupling_eV": 4.34, "valence_top_at": "near k = (0.17, 0.42, 0)", "conduction_bottom_at": "near k = (0, 0.5, 0.17)", "valence_spin_splitting_meV": 2, "valence_spin_splitting_coefficient_α_eV_Å": "under 0.05", "conduction_spin_splitting_meV": 0}, "ground_state": {"method": "r²SCAN", "program": "dft", "energy_above_hull_meV_per_atom": 166, "magnetic_order": "none"}, "notes_on_the_results": {"notes": ["Without the coupling, neither edge is a threefold level that lies clear of the other bands, so no split-off energy is given.", "Spins at the valence edge: the band's two branches lie 2.1 meV apart. The edge lies 0.090 Å⁻¹ from the zone-boundary point k = (0, 0.5, 0), where time reversal makes them meet, and under 1 meV higher than the band there. Near that point they have no splitting that is linear in k, or one with a coefficient under 0.05 eV Å. The fit gives about 0.019, which is too small to be resolved here.", "Spins at the conduction edge: the band's two branches lie within 1 meV of each other. The edge lies 0.141 Å⁻¹ from the zone-boundary point k = (0, 0.5, 0), where time reversal makes them meet, and 3.7 meV lower than the band there. That is more than the splitting, so the edge has been moved by something else, and no linear coefficient describes it."]}, "run_times": {"this_property": ["r²SCAN+SOC single point with band energies (60 atoms, 12 k-points, with a search for the band edges over many further k-points): 8.6 min on 16 vCPUs (AMD EPYC)."]}}